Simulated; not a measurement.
{"material": "amorphous SiO₂/largely crystalline HfO₂ with an oxide layer of 75% Ca and 25% Nb", "family": "dipole layers between amorphous silica and largely crystalline hafnia", "design": {"dopant": "Nb", "codopant": "Ca", "share": 75}, "added_cations_1e14_per_cm2": {"Ca": 5.44, "Nb": 1.81}, "method": "Learned potentials made this structure. NEP89 quenched the two films, and PET-MAD relaxed them, and then, with every mass set to 25 u, melted the middle of the stack at 5000 K, held it at 3200 K for 4.5 ps, cooled it to 1400 K in 9 ps and then to 100 K, and relaxed it. r²SCAN at 500 eV (PAW, Γ point, dipole correction) then relaxed it for up to 12 steps, towards 0.12 eV/Å. Atoms tagged 0 stayed where the potentials put them, and those tagged 2 moved as one body. The undoped stacks' and crystalline oxides' values were calculated beforehand in the DFT code, with the same PAW files. A threshold shift is the vacuum step of a blank, which is the same stack with a layer of HfO₂, less this stack's.", "check_against_measurements": "This method missed its check: for six elements, differences between mean shifts were 0.32 V off, where 0.25 was allowed and predicting no change gives 0.44. That supports a large change's direction, and not its size. The other quantities are unchecked. No measured shift was compared for Ca. No measured shift was compared for Nb.", "limits": "There is no silicon channel, gate metal or fixed charge, and the layer was put at the interface by hand. The potentials have no explicit long-range electrostatics. PET-MAD's energies favour large dipoles more than r²SCAN's do, so it probably exaggerates differences between layers. The slab's free faces can set its gap. The melt's height is fixed by an assumed volume for each oxide, which the added thickness mostly repeats.", "note": "This is one small glass. Its step scatters from glass to glass by 0.6 to 1.2 V, depending on the layer, so only the mean of many is a prediction. A state's shares are as the DFT code divides it among the atoms, and another division would give other shares.", "zero_of_the_shifts": "The blank only adds HfO₂ to HfO₂, which should shift nothing, yet its vacuum step lies 0.26 ± 0.05 V from that of the stack with no layer, for an unknown cause. So the zero of these shifts is unsure by about that much, and those from the blank were mostly more negative than the measured ones.", "threshold_shift_of_all_cells_V": {"mean": -0.777, "standard_error": 0.077, "cells": 128, "mean_from_the_stack_with_no_layer": -0.513}, "r2SCAN": {"vacuum_step_hafnia_less_silica_eV": -1.065, "slab_gap_eV": 3.308, "highest_filled_state_shares": {"O": 0.95, "Si": 0.0, "Hf": 0.04, "Ca": 0.01, "Nb": 0.0}, "lowest_empty_state_shares": {"O": 0.32, "Si": 0.01, "Hf": 0.02, "Ca": 0.01, "Nb": 0.63}, "threshold_shift_V": -0.612, "largest_force_left_eV_per_angstrom": 0.109, "dopants": {"Ca": {"effective_coordination_number": 4.03, "oxygen_bond_angstrom": 2.298, "share_of_its_oxygens_on_Si": 0.64, "share_of_its_oxygens_on_Hf": 0.41}, "Nb": {"effective_coordination_number": 4.85, "oxygen_bond_angstrom": 1.931, "share_of_its_oxygens_on_Si": 0.3, "share_of_its_oxygens_on_Hf": 0.6}}, "Si_O_Si_bridges": 42, "oxygens_on_one_Si": 12, "O_O_bonds": 0}, "structure_from_the_learned_potentials": {"cell_angstrom": [10.5, 10.5, 29.0], "elements": "O O O O Si O O Si Si Si O O Si O O O O Si Si O O O O O Si Si O Si O O O O O Si Si Si O Si Si Si Si O O O O O O Si O O O O O O O O O O Si Si Si O O Si O O Si O O O Si O O O Hf O O Hf O O O Hf O O Hf O Hf Hf O O O O Hf Hf Hf O O O Hf Hf O O O O O O O Hf Hf Hf Hf O O Hf Hf O O O O Hf O O Hf Hf O Hf O Hf O O O Hf O O O O O O Hf O O O O O O O O Ca O Nb O O O Ca Ca Ca Ca O Nb Ca O O O", "tags": "0100101111100111011011101001101010000000011100100110101000010000011011102121121212222122211211122112222222111111122211111211211212121212222212111111111111111111111", "positions_angstrom": [[6.782, 2.084, 7.479], [10.1, 8.084, 10.368], [2.41, 1.189, 8.277], [6.141, 0.869, 5.24], [1.714, 5.689, 11.641], [6.708, 7.78, 6.508], [3.242, 5.115, 11.926], [10.276, 2.14, 10.91], [9.977, 4.785, 9.671], [7.612, 7.749, 12.589], [1.431, 8.219, 14.608], [4.824, 8.987, 5.361], [7.979, 6.825, 6.926], [3.252, 1.253, 13.807], [4.974, 5.75, 9.991], [0.824, 5.026, 10.544], [10.348, 5.186, 8.161], [2.736, 2.009, 9.663], [8.729, 7.374, 9.862], [9.706, 1.882, 7.882], [1.326, 2.246, 10.41], [6.417, 6.771, 13.108], [8.813, 5.781, 10.175], [5.014, 4.557, 7.677], [5.095, 1.117, 11.195], [10.426, 5.354, 6.546], [1.465, 5.712, 6.094], [2.631, 7.422, 15.239], [1.92, 9.132, 9.495], [2.702, 5.34, 8.372], [9.468, 3.341, 10.112], [10.083, 3.88, 5.99], [2.527, 6.556, 16.565], [9.359, 0.531, 8.716], [7.016, 2.098, 5.867], [4.957, 0.007, 5.968], [5.346, 5.989, 5.418], [6.513, 0.741, 8.336], [1.21, 9.049, 8.0], [5.143, 7.518, 6.028], [9.977, 2.309, 6.336], [7.598, 7.827, 10.941], [1.078, 9.626, 12.004], [8.834, 6.914, 13.431], [9.336, 6.486, 6.051], [7.905, 10.429, 8.355], [3.579, 0.976, 10.62], [2.366, 6.455, 7.245], [0.948, 1.643, 6.001], [5.369, 10.49, 12.292], [6.084, 1.15, 9.881], [7.331, 5.355, 7.115], [1.822, 7.27, 11.452], [8.602, 1.874, 5.527], [3.648, 3.353, 9.537], [1.222, 7.476, 7.79], [6.362, 3.542, 5.466], [3.753, 7.246, 6.891], [2.174, 0.802, 6.681], [2.911, 5.039, 13.546], [5.979, 4.816, 6.396], [10.334, 9.829, 8.275], [5.356, 10.391, 7.565], [4.13, 4.898, 8.993], [1.809, 9.721, 6.652], [1.271, 5.121, 13.218], [4.343, 2.36, 13.687], [3.577, 0.885, 5.86], [9.566, 0.806, 10.283], [5.092, 2.55, 12.156], [1.09, 8.607, 10.787], [8.545, 7.534, 8.246], [7.641, 5.637, 21.934], [9.382, 6.998, 20.076], [2.389, 6.756, 22.23], [0.36, 4.659, 18.359], [4.125, 4.929, 18.235], [9.391, 1.505, 22.232], [6.532, 5.117, 16.4], [7.639, 8.164, 21.742], [5.83, 9.612, 19.906], [4.139, 4.173, 23.33], [4.131, 2.916, 21.747], [5.89, 8.129, 23.693], [2.389, 1.508, 22.232], [4.145, 9.809, 17.94], [5.891, 6.755, 22.225], [4.139, 9.422, 23.328], [2.392, 5.322, 23.76], [9.117, 6.015, 16.024], [0.589, 7.197, 18.143], [0.636, 8.163, 21.744], [7.701, 8.612, 19.639], [2.443, 0.527, 18.48], [6.056, 5.76, 18.438], [5.893, 5.321, 23.754], [0.638, 2.914, 21.749], [5.917, 1.741, 20.086], [4.105, 3.3, 19.604], [5.89, 1.506, 22.23], [9.39, 2.878, 23.702], [2.387, 8.13, 23.7], [5.89, 0.07, 23.757], [2.391, 0.072, 23.758], [4.139, 0.391, 21.938], [7.639, 2.913, 21.746], [2.534, 7.024, 19.927], [9.378, 6.134, 18.165], [7.498, 3.052, 19.645], [0.732, 3.039, 19.57], [4.228, 8.421, 19.644], [4.923, 7.478, 17.831], [5.832, 6.999, 20.117], [0.639, 9.418, 23.329], [7.64, 9.418, 23.327], [9.39, 0.068, 23.759], [9.349, 2.15, 19.902], [2.373, 1.756, 20.129], [7.627, 7.232, 18.147], [5.815, 0.57, 18.358], [8.488, 2.099, 15.308], [7.64, 0.388, 21.94], [6.952, 3.12, 15.871], [2.178, 5.772, 18.383], [9.389, 8.127, 23.696], [0.668, 8.574, 19.598], [3.828, 8.616, 15.238], [7.641, 4.172, 23.327], [6.993, 2.275, 17.769], [9.389, 5.321, 23.756], [0.98, 1.919, 17.98], [0.64, 4.17, 23.333], [2.344, 4.27, 19.856], [5.889, 2.881, 23.698], [5.878, 4.29, 19.885], [0.64, 0.387, 21.939], [0.642, 5.636, 21.94], [2.388, 2.88, 23.704], [9.392, 6.754, 22.227], [4.131, 8.166, 21.744], [3.39, 6.407, 14.184], [4.139, 5.639, 21.939], [8.029, 4.686, 18.648], [5.92, 10.428, 16.153], [2.507, 9.583, 19.946], [10.073, 2.231, 12.472], [0.906, 9.839, 17.99], [3.138, 9.78, 13.034], [7.595, 4.384, 14.19], [7.626, 6.119, 14.93], [9.46, 9.595, 19.812], [7.529, 10.032, 18.146], [6.647, 7.742, 15.563], [6.913, 0.418, 13.998], [9.52, 0.58, 17.978], [5.69, 5.022, 11.824], [9.8, 3.548, 14.068], [4.098, 1.891, 18.149], [5.299, 8.709, 16.376], [10.176, 8.85, 13.574], [5.625, 2.25, 14.701], [3.697, 3.808, 14.142], [7.93, 9.216, 13.167]]}, "structure_after_r2SCAN": {"cell_angstrom": [10.5, 10.5, 29.0], "elements": "O O O O Si O O Si Si Si O O Si O O O O Si Si O O O O O Si Si O Si O O O O O Si Si Si O Si Si Si Si O O O O O O Si O O O O O O O O O O Si Si Si O O Si O O Si O O O Si O O O Hf O O Hf O O O Hf O O Hf O Hf Hf O O O O Hf Hf Hf O O O Hf Hf O O O O O O O Hf Hf Hf Hf O O Hf Hf O O O O Hf O O Hf Hf O Hf O Hf O O O Hf O O O O O O Hf O O O O O O O O Ca O Nb O O O Ca Ca Ca Ca O Nb Ca O O O", "tags": "0100101111100111011011101001101010000000011100100110101000010000011011102121121212222122211211122112222222111111122211111211211212121212222212111111111111111111111", "positions_angstrom": [[6.782, 2.084, 7.479], [10.213, 8.108, 10.288], [2.41, 1.189, 8.277], [6.141, 0.869, 5.24], [1.798, 5.808, 11.6], [6.708, 7.78, 6.508], [3.339, 5.247, 11.772], [10.27, 2.148, 10.897], [9.994, 4.831, 9.693], [7.919, 8.093, 12.48], [1.945, 8.76, 14.429], [4.824, 8.987, 5.361], [7.979, 6.825, 6.926], [3.534, 1.707, 13.855], [5.006, 5.826, 9.897], [0.807, 5.076, 10.627], [10.348, 5.186, 8.161], [2.739, 2.022, 9.663], [8.819, 7.439, 9.832], [9.706, 1.882, 7.882], [1.327, 2.245, 10.418], [6.786, 7.091, 13.113], [8.83, 5.843, 10.193], [5.014, 4.557, 7.677], [5.187, 1.352, 11.172], [10.426, 5.354, 6.546], [1.465, 5.712, 6.094], [3.136, 7.868, 14.966], [1.988, 9.189, 9.44], [2.702, 5.34, 8.372], [9.489, 3.379, 10.117], [10.083, 3.88, 5.99], [3.04, 6.943, 16.247], [9.359, 0.531, 8.716], [7.016, 2.098, 5.867], [4.957, 0.007, 5.968], [5.346, 5.989, 5.418], [6.513, 0.741, 8.336], [1.21, 9.049, 8.0], [5.143, 7.518, 6.028], [9.977, 2.309, 6.336], [7.7, 8.017, 10.848], [1.156, 9.781, 11.911], [9.214, 7.301, 13.198], [9.336, 6.486, 6.051], [7.905, 10.429, 8.355], [3.634, 1.085, 10.69], [2.366, 6.455, 7.245], [0.948, 1.643, 6.001], [5.552, 10.815, 12.322], [6.106, 1.252, 9.832], [7.331, 5.355, 7.115], [1.907, 7.374, 11.382], [8.602, 1.874, 5.527], [3.632, 3.37, 9.525], [1.222, 7.476, 7.79], [6.362, 3.542, 5.466], [3.753, 7.246, 6.891], [2.174, 0.802, 6.681], [3.206, 5.378, 13.416], [5.979, 4.816, 6.396], [10.334, 9.829, 8.275], [5.356, 10.391, 7.565], [4.13, 4.898, 8.993], [1.809, 9.721, 6.652], [1.528, 5.345, 13.253], [4.672, 2.75, 13.604], [3.577, 0.885, 5.86], [9.542, 0.828, 10.277], [5.248, 2.846, 11.996], [1.166, 8.699, 10.756], [8.545, 7.534, 8.246], [8.227, 6.356, 21.691], [9.973, 7.731, 19.826], [2.975, 7.475, 21.988], [0.903, 5.354, 18.18], [4.705, 5.58, 18.036], [9.977, 2.223, 21.989], [7.043, 5.592, 16.226], [8.225, 8.882, 21.499], [6.397, 10.286, 19.657], [4.725, 4.891, 23.088], [4.717, 3.634, 21.505], [6.475, 8.847, 23.451], [2.975, 2.226, 21.989], [4.705, 10.45, 17.678], [6.477, 7.473, 21.983], [4.724, 10.14, 23.086], [2.978, 6.041, 23.518], [9.612, 6.746, 15.84], [1.193, 7.879, 17.883], [1.222, 8.881, 21.502], [8.293, 9.313, 19.401], [3.016, 1.217, 18.201], [6.618, 6.424, 18.258], [6.478, 6.039, 23.512], [1.223, 3.632, 21.507], [6.483, 2.42, 19.85], [4.687, 3.958, 19.36], [6.476, 2.224, 21.988], [9.976, 3.596, 23.46], [2.973, 8.848, 23.457], [6.475, 0.788, 23.514], [2.976, 0.79, 23.516], [4.725, 1.109, 21.696], [8.225, 3.631, 21.504], [3.11, 7.717, 19.696], [9.948, 6.834, 17.941], [8.074, 3.734, 19.414], [1.31, 3.715, 19.332], [4.781, 9.101, 19.408], [5.395, 8.093, 17.617], [6.402, 7.687, 19.886], [1.225, 10.137, 23.087], [8.226, 10.136, 23.085], [9.976, 0.786, 23.516], [9.931, 2.845, 19.661], [2.96, 2.44, 19.869], [8.18, 7.92, 17.937], [6.387, 1.204, 18.132], [8.948, 2.454, 15.26], [8.226, 1.107, 21.698], [7.414, 3.57, 15.642], [2.744, 6.425, 18.177], [9.975, 8.845, 23.454], [1.247, 9.276, 19.337], [4.368, 9.014, 14.947], [8.227, 4.89, 23.084], [7.548, 2.93, 17.58], [9.974, 6.039, 23.514], [1.569, 2.632, 17.718], [1.226, 4.888, 23.091], [2.921, 4.943, 19.621], [6.474, 3.599, 23.456], [6.455, 4.962, 19.68], [1.226, 1.105, 21.696], [1.228, 6.354, 21.698], [2.974, 3.598, 23.461], [9.977, 7.473, 21.985], [4.717, 8.884, 21.502], [3.702, 6.836, 13.803], [4.724, 6.358, 21.697], [8.603, 5.388, 18.449], [6.452, 10.977, 15.894], [3.074, 10.289, 19.682], [10.016, 2.208, 12.46], [1.476, 10.532, 17.708], [3.258, 10.242, 12.952], [8.216, 4.774, 14.122], [8.072, 6.577, 14.826], [10.051, 10.31, 19.55], [8.116, 10.721, 17.907], [7.157, 8.243, 15.425], [7.416, 0.932, 13.655], [10.08, 1.297, 17.691], [5.959, 5.445, 11.702], [10.258, 3.732, 13.946], [4.69, 2.553, 17.882], [5.79, 9.28, 16.134], [10.446, 9.153, 13.682], [6.075, 2.712, 14.446], [4.13, 4.258, 14.042], [8.241, 9.583, 12.966]]}, "run_times": ["melt and quench of 2 cells with the learned potential PET-MAD, 64 runs (163 atoms): 3,437 to 7,328 s each on 4 vCPUs (AMD EPYC).", "r²SCAN relaxation, 128 runs (163 atoms): 124 to 927 s each on 16 vCPUs (AMD EPYC, Intel Xeon).", "HSE06 single point, 4 runs (163 atoms): 582 to 1,084 s each on 16 vCPUs (AMD EPYC, Intel Xeon)."]}